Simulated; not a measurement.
{"formula": "Cd2Si2AsP3", "space_group": "C2", "property": "point defect", "of": {"defect": "P on As's site"}, "method": {"name": "r²SCAN supercell at one k-point, searched from several starting structures in PBEsol, corrected for its size, and set against HSE06's band edges", "program": "VASP 6.6.1, with our DFT code for the band edges and the permittivity, and pydefect 0.10.1 for the correction", "known_error": "This sort of defect wasn't checked systematically, but donors' levels deeper than 0.1 eV were 0.4 eV from measured ones on average, and anion vacancies' 0.6 eV; formation energies were 0.5 eV off for Schottky and Frenkel pairs, nearly all in halides, and a like calculation of neutral oxygen vacancies was 0.8 eV off."}, "notes": ["Charges from +2 to −2 were calculated, in a supercell of 48 atoms whose images lie 10.5 Å apart. There, at one mean-value k-point, away from Γ, VASP relaxed 16 defect structures with PBEsol, and then, with r²SCAN, the best at each charge that the defect held. A relaxation stops, often at its first step in the second functional, once it is predicted to gain under 4 meV more in the first or 8 meV in the second, and that gain is counted. One that runs out of steps may have up to 50 meV left. The size correction (after Kumagai and Oba) uses a static permittivity of 12.1 to 12.8 by axis.", "An electron that might trap itself beside it wasn't sought. Only the nearest neighbours are listed, so longer bonds may be left out.", "The remaining notes are on the crystal's structure and ground state.", "The gap in r²SCAN is typically 20 to 30% too narrow, by our tests."], "caution": "Some of these results are doubtful; see the notes after them.", "values": {"host_band_gap_eV": 1.91, "stable_charges": [0], "transition_levels": [], "formation_energy_with_fermi_level_at_valence_band_top_eV": {"0": -0.02}, "formation_energy_with_fermi_level_in_mid_gap_eV": -0.02, "growth_for_these_energies": {"favours_the_defect": "most", "chemical_potentials_from_elements_at_0_K_eV": {"P": -0.17, "As": 0.0}, "in_equilibrium_with": ["solid CdSiAs₂ from the Materials Project", "solid CdSiP₂ from the Materials Project"]}}, "structure": {"cell": {"a": 12.007, "b": 5.73, "c": 5.77, "beta": 118.15}, "sites": [["Cd", "4c", 0.1289, 0, 0.8713], ["Si", "4c", 0.1271, 0.4871, 0.3822], ["As", "2a", 0, 0.7016, 0], ["P", "2b", 0, 0.2861, 0.5], ["P", "4c", 0.2497, 0.2394, 0.2969]], "relaxed_in": "r²SCAN", "starting_structure": "a calculated one from the Open Quantum Materials Database"}, "ground_state": {"method": "r²SCAN", "program": "our DFT code", "energy_above_hull_meV_per_atom": 3, "magnetic_order": "none"}, "notes_on_the_results": {"notes": ["Aligned by the mean electrostatic potential, HSE06's valence-band top lies 0.27 eV below r²SCAN's, and its conduction-band bottom 0.10 eV above r²SCAN's, whose gap is 1.53 eV with the supercell's settings. Unless it is said below, a deep level stays put while those edges move, so its depth changes by that edge's shift.", "The defect is neutral at every Fermi level, with no level in the gap.", "At a charge of 0, it has 2 Si at 2.26 Å and 2 Cd at 2.58 Å, where As had 2 Si at 2.35 Å and 2 Cd at 2.64 Å.", "These energies put the crystal 3 meV per atom above its competing phases of other formulas, which is within the functional's error, so it is taken as level with them, which narrows the chemical potentials' range or fixes them.", "With the Fermi level at the valence-band top, the formation energy is 1.25 eV at a charge of +2 and 5.55 eV at −2. By these runs those charges are never stable, and in a larger cell the defect may not keep them.", "When neutral it costs about nothing, so it mixes freely with the host."]}, "run_times": {"this_property": ["Our DFT code, r²SCAN single point (8 atoms, 60 k-points): 8 s on 4 vCPUs (AMD EPYC).", "Our DFT code, HSE06 single point with band energies (8 atoms, 60 k-points, bands at 5 k-points): 96 s on 16 vCPUs (AMD EPYC).", "Our DFT code, r²SCAN single point with band energies (8 atoms, 5×5×5 k-mesh, bands at 4 k-points): 11 s on 4 vCPUs (AMD EPYC).", "Our DFT code, r²SCAN DFPT Γ-point phonons, permittivity and Born charges with their ground state (8 atoms, 96 k-points, further k-points of its own for the field's response): 45 s on 16 vCPUs (AMD EPYC).", "pydefect, finite-size charge corrections, 15 runs: 2 to 3 s each on 4 vCPUs, summing to 32 s.", "Its runs, timed or not, include those on the perfect crystal, and any on an element, but not those behind its hull of competing phases."]}}